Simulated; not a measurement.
{"property": "XPS core-level shifts at a defect", "host": "bulk 2H-MoS₂", "formula": "MoS2", "space_group": "P6_3/mmc", "defect": "an interstitial H", "symbol": "H_i(-1)", "charge": -1, "series": ["Core-level shifts of the host's atoms around an interstitial guest in bulk 2H-MoS₂"], "method": "Every value is calculated by DFT, and not measured, in the plane-wave PAW program VASP 6.6.1. The cell has 120 sites, on the measured lattice (Physical Review B 65, 0921051, 2002), with one mean-value k-point, a cutoff of 320 eV and the PAW files H, Mo_sv and S_GW. The start is the lowest state of this charge in an earlier search of many sites, shapes and spins, in r²SCAN and HSE06. Its relaxation is in the meta-GGA r²SCAN, as a closed shell. That state's bonds, charges and core levels are used to choose at most three atoms, within 5.5 Å of the defect. On that structure, r²SCAN, the screened hybrid HSE06 and the GGA PBEsol give each one's binding energy as the difference of two total energies (ΔSCF), without and with a whole core hole. Its electron leaves the cell, the valence electrons relax, and the atoms and the other core electrons are held. The hole has no spin, and there is no spin–orbit coupling. Such an energy holds a constant of the PAW file, so only its shift is given, from a reference in the same supercell. Our own code aligns each cell with the perfect one by its far atoms' core levels, and takes out the potential of a charged defect's images, as Kumagai and Oba's point charges (Phys. Rev. B 89, 195205) in the crystal's calculated static permittivity. Bader charges are from critic2, with the smooth valence density summed in the whole density's basins, so they can differ from all-electron ones. The warm-ups start from neutral atoms' density, which in a charged cell draws a harmless warning from VASP's mixer (BRMIX).", "definitions": "A positive shift is to a higher binding energy. It's that between two peaks of one sample, with one Fermi level, in the limit of few defects. A defect that moves the Fermi level also moves all the peaks together, which isn't counted. A charged defect's own potential is counted, with no screening by free carriers or by a nearby defect of the other sign. The initial-state part is from the Kohn–Sham core level in the ground state, and the screening part is the rest, which is negative where the electrons screen the hole better than at the reference. The final state is the one that an SCF with a closed shell reached, and there are no satellites, widths or intensities. Few atoms lie beside a dilute defect, so a shift doesn't show that its peak could be seen. A small v is a vacancy.", "lab_check": "This method missed its lab check, whose mark was a mean miss of 25%. On 36 shifts of a host's atom with one or two known bonds changed, r²SCAN's mean miss was 0.63 eV, or 56% of the measured shifts' mean size (59% in HSE06 and 52% in PBEsol). Of the 34 that were measured at 0.3 eV or more, it gave 33 the right sign and 1 almost no shift, but it gave the smaller shift of Si–H in silicon the wrong sign. All are lines of O, C, Si, Ge or As, so no metal's line was checked, and none was measured at a lone defect in a bulk crystal. They are of the same bond at a surface, at an interface or in a film, where its strain, screening and charge differ. Our shift was too large in 13 of the 14 where our defect was charged (mostly O–H), and too small in 15 of the 22 where it was neutral. On 6 shifts between two forms of a guest, mostly in heavily doped or implanted samples, r²SCAN's mean miss was 2.55 eV (89%), with every sign right. Most of that miss is from two shifts in SiO₂ between forms of opposite charge, which it made about 2.5 times too large.", "known_error": "In our tests in r²SCAN, a cell about twice as large moved 35 shifts at 16 charged defects by a mean 0.02 eV (1.5% of their mean size) and at most 0.08, and 12 shifts at 6 neutral ones by a mean 0.04 eV (6%) and at most 0.15, at a deep defect in silicon. A cutoff of 600 eV with harder PAW files for the light elements moved 20 shifts by a mean 0.01 eV (0.7%). Like atoms' core levels in the perfect cells differ by up to 0.04 eV, and mostly by under 0.01, so a shift of under 0.1 eV means little. Searching 61 defects again, with three times the random moves, found a lower state at 7 of their 183 stable charges (4%).", "notes": ["H has no core level.", "In our tests on a few gas molecules, the frozen core of this PAW file for S made S 2p shifts about 6% larger than all-electron ΔSCF's in PySCF.", "In our test on one pair of gas molecules, the frozen core of this PAW file for Mo made the Mo 3d shift 7% larger than all-electron ΔSCF's in PySCF."], "lines": [{"line": "S 2p", "atom": "S2", "which": "an S that is bonded to H, and is on or near a site of its own, 1.4 Å from the nearest part of the defect", "neighbours_in_r²SCAN": "1 H at 1.44 Å and 3 Mo at 2.43 to 2.74 Å", "Bader_charge_in_r²SCAN_e": -0.43, "against": "the line of S in the perfect crystal", "shift_eV": {"r²SCAN": 0.01, "HSE06": -0.01, "PBEsol": -0.03}, "agreement_between_methods": "The three methods agree that it's within 0.1 eV of zero. They span 0.04 eV.", "parts_in_r²SCAN_eV": {"initial_state": -0.09, "screening": 0.1}, "alignment_and_images_included_in_r²SCAN_eV": -0.21, "reference_sites_in_r²SCAN": [{"neighbours": "3 Mo at 2.40 Å", "Bader_charge_e": -0.62}]}, {"line": "Mo 3d", "atom": "Mo17", "which": "of the Mo at and around the defect, the one with the largest initial-state shift, which is on or near a site of its own, 4.2 Å from the nearest part of the defect", "neighbours_in_r²SCAN": "6 S at 2.36 to 2.74 Å", "Bader_charge_in_r²SCAN_e": 1.16, "against": "the line of Mo in the perfect crystal", "shift_eV": {"r²SCAN": -1.11, "HSE06": -1.25, "PBEsol": -1.02}, "agreement_between_methods": "The three methods agree on the sign. They span 0.23 eV, or 20% of their mean size.", "parts_in_r²SCAN_eV": {"initial_state": -0.96, "screening": -0.15}, "alignment_and_images_included_in_r²SCAN_eV": -0.2, "reference_sites_in_r²SCAN": [{"neighbours": "6 S at 2.40 Å", "Bader_charge_e": 1.24}]}, {"line": "S 2p", "atom": "S20", "which": "of the S at and around the defect, the one with the largest initial-state shift, which is on or near a site of its own, 4.5 Å from the nearest part of the defect", "neighbours_in_r²SCAN": "3 Mo at 2.39 to 2.41 Å", "Bader_charge_in_r²SCAN_e": -0.65, "against": "the line of S in the perfect crystal", "shift_eV": {"r²SCAN": -0.47, "HSE06": -0.52, "PBEsol": -0.44}, "agreement_between_methods": "The three methods agree on the sign. They span 0.08 eV, or 17% of their mean size.", "parts_in_r²SCAN_eV": {"initial_state": -0.44, "screening": -0.03}, "alignment_and_images_included_in_r²SCAN_eV": -0.19, "reference_sites_in_r²SCAN": [{"neighbours": "3 Mo at 2.40 Å", "Bader_charge_e": -0.62}]}], "structure_in_r²SCAN": {"shape": "One H lies between the sites, with 1 S at 1.44 Å.", "largest_force_eV_per_Å": 0.03, "triplet_above_the_closed_shell_at_this_structure_and_k_point_eV": 0.43, "nearest_and_most_shifted_atoms": {"columns": "atom, x, y and z (Å from the defect's middle), Bader charge (e), and initial-state shift (eV; Mo 3d and S 2p) from its own site in the perfect crystal, or for one of the defect's own atoms from its reference", "rows": ["H1 0.000 0.000 0.000 -0.03 –", "S2 0.979 0.569 -0.882 -0.43 -0.09", "S3 -0.477 -2.108 -1.058 -0.63 -0.29", "S4 -2.070 0.644 -1.060 -0.63 -0.29", "S5 1.135 -1.179 2.003 -0.63 -0.14", "S6 -0.454 1.574 2.004 -0.63 -0.15", "Mo7 1.108 -1.163 -2.582 +1.21 -0.46", "Mo8 -0.457 1.546 -2.582 +1.20 -0.46", "S9 -2.030 -1.172 1.994 -0.63 -0.14", "Mo10 -2.052 -1.183 -2.618 +1.23 -0.32", "S11 2.726 -2.086 -1.064 -0.64 -0.36", "S12 -0.446 3.408 -1.064 -0.64 -0.36", "S13 2.717 1.569 1.996 -0.62 -0.15", "Mo14 1.134 0.654 3.553 +1.24 -0.16", "Mo15 -0.451 -2.090 3.553 +1.24 -0.16", "Mo16 -2.036 0.654 3.553 +1.24 -0.16", "Mo17 2.733 1.582 -2.729 +1.16 -0.96", "S18 1.107 0.643 -4.165 -0.66 -0.44", "S19 4.263 0.676 -1.099 -0.65 -0.43", "S20 2.716 3.360 -1.099 -0.65 -0.44", "S21 2.701 -2.082 -4.166 -0.64 -0.37", "S22 -0.454 3.386 -4.166 -0.64 -0.37"]}, "primitive_cell_Å": ["3.1690 0.0000 0.0000", "-1.5845 2.7444 0.0000", "0.0000 0.0000 12.3240"], "supercell_matrix": [[4, 0, 0], [0, -1, -1], [3, 5, 0]], "nearest_image_Å": 12.7}, "run_times": ["r²SCAN relaxation in VASP, with core levels and a triplet's single point (121 atoms): 903 s on 16 vCPUs (AMD EPYC).", "r²SCAN relaxation of the perfect cell in VASP, with core levels (120 atoms): 196 s on 16 vCPUs (AMD EPYC).", "r²SCAN single point in VASP, and its Bader charges in critic2, 2 runs (120 to 121 atoms): 137 to 166 s each on 16 vCPUs (AMD EPYC).", "r²SCAN single points without a core hole and with each, in VASP, from a semilocal warm-up, 3 runs (120 to 121 atoms): 333 to 466 s each on 16 vCPUs (AMD EPYC, Intel Xeon).", "HSE06 single point without a core hole, in VASP, from a semilocal warm-up, 2 runs (120 to 121 atoms): 774 to 1,398 s each on 16 vCPUs (AMD EPYC).", "HSE06 single point with a core hole, in VASP, from a semilocal warm-up, 5 runs (120 to 121 atoms): 765 to 1,212 s each on 16 vCPUs (AMD EPYC).", "PBEsol single points without a core hole and with each, in VASP, from a semilocal warm-up, 3 runs (120 to 121 atoms): 154 to 487 s each on 16 vCPUs (AMD EPYC, Intel Xeon).", "PBEsol single point without a core hole, in VASP, from a semilocal warm-up (120 atoms): 152 s on 16 vCPUs (AMD EPYC)."]}